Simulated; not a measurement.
{"formula": "CaAgRhF6", "space_group": "P4_2nm", "property": "effective masses", "method": {"name": "r²SCAN without spin–orbit coupling or phonons, as the bare bands' conductivity masses, averaged over each edge's carriers at 300 K", "program": "The DFT code and BoltzTraP2 26.3.1"}, "notes": ["A carrier's mass is the harmonic mean over directions.", "The distance to the next band is the least at one k-point, among the states within 0.1 eV of the edge.", "The remaining notes are on the crystal's structure and ground state.", "r²SCAN puts Cu's and Ag's filled d levels too high, so such a compound's gap is typically 1 to 2 eV too narrow, and can close."], "caution": "Some of these results are doubtful; see the notes after them.", "structure": {"cell": {"a": 5.111, "c": 10.268}, "sites": [["Ag", "2a", 0, 0, 0], ["Ca", "2a", 0, 0, 0.3274], ["Rh", "2a", 0, 0, 0.664], ["F", "4c", 0.1767, 0.1767, 0.5151], ["F", "4c", 0.1895, 0.1895, 0.805], ["F", "4c", 0.2251, 0.2251, 0.1721]], "relaxed_in": "r²SCAN", "starting_structure": "a calculated one from the Alexandria database"}, "values": {"electron_mass_mₑ": 7.0, "electron_masses_by_direction_mₑ": {"in the ab plane": 5.1, "along c": 30}, "electron_density_of_states_mass_mₑ": 8.0, "effective_density_of_conduction_states_at_300_K_per_cm3": 5.7e+20, "conduction_bottom_at": "A", "distance_to_the_next_conduction_band_eV": 0.0, "hole_mass_mₑ": 7.9, "hole_masses_by_direction_mₑ": {"in the ab plane": 11, "along c": 5.1}, "hole_density_of_states_mass_mₑ": 7.4, "effective_density_of_valence_states_at_300_K_per_cm3": 5.1e+20, "valence_top_at": "A", "distance_to_the_next_valence_band_eV": 0.04}, "ground_state": {"method": "r²SCAN", "program": "dft", "energy_above_hull_meV_per_atom": 38, "magnetic_order": "none"}, "notes_on_the_results": {"notes": ["The gap of these bands, 2.16 eV, is well under HSE06's with spin–orbit coupling, 3.83, but HSE06 can overstate the gaps of such compounds, so either may be the nearer."], "on_the_method": {"known_error": "We have no test on bands as narrow as its electrons' and holes', whose masses depend strongly on the functional, and whose real carriers often hop as small polarons."}}, "run_times": {"this_property": ["r²SCAN single point with band energies, 3 runs (18 atoms, 75 k-points): from 18 s (bands at 1 k-point) to 25 s (bands at 30 k-points) on 4 vCPUs (AMD EPYC), summing to 62 s.", "r²SCAN single point with band energies, 4 runs (18 atoms, 75 k-points): from 19 s (bands at 156 k-points) to 37 s (bands at 320 k-points) on 16 vCPUs (AMD EPYC), summing to 1.9 min.", "BoltzTraP2, band interpolation and Boltzmann transport (18 atoms, 10 bands, 211 irreducible k-points): 15 s on 4 vCPUs (AMD EPYC).", "Together these used 35 vCPU-minutes."]}}